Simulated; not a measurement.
{"formula": "K2HAsO4·6H2O", "space_group": "Cc", "property": "electric field gradients and quadrupole couplings", "method": {"name": "r²SCAN", "program": "dft", "known_error": "In our tests on 74 crystals, 83 quadrupole couplings of various elements lay typically 10% from the measured ones, and within 25% four times in five, though small ones can be far off."}, "notes": ["The gradients are for atoms at rest. Vzz is the tensor's principal value of largest size. A coupling is the size of eQVzz/h, for the isotope's tabulated quadrupole moment Q (Stone, IAEA, INDC(NDS)-0833, 2021). A site's number counts its element's sites in the structure's order.", "Our tests had no ²H. Where water or a CH₃, NH₃ or NH₄ group turns, a measured coupling is an average, and can be far smaller.", "The remaining notes are on the crystal's structure and ground state.", "The gap in r²SCAN is typically 20 to 30% too narrow, by our tests."], "caution": "Some of these results are doubtful; see the notes after them.", "structure": {"cell": {"a": 9.191, "b": 9.359, "c": 12.602, "beta": 94.16}, "sites": [["K", "4a", 0, 0.1312, 0], ["K", "4a", 0.1235, 0.2521, 0.7133], ["H", "4a", 0.0234, 0.0426, 0.2749], ["H", "4a", 0.0865, 0.2119, 0.4627], ["H", "4a", 0.158, 0.4565, 0.4626], ["H", "4a", 0.2085, 0.4835, 0.0776], ["H", "4a", 0.2255, 0.1249, 0.4848], ["H", "4a", 0.2642, 0.3293, 0.9481], ["H", "4a", 0.2855, 0.1393, 0.1616], ["H", "4a", 0.3038, 0.1367, 0.3339], ["H", "4a", 0.3362, 0.143, 0.0469], ["H", "4a", 0.3594, 0.2079, 0.8979], ["H", "4a", 0.3678, 0.4692, 0.2637], ["H", "4a", 0.3983, 0.0633, 0.64], ["H", "4a", 0.4267, 0.0346, 0.3831], ["As", "4a", 0.0802, 0.339, 0.2497], ["O", "4a", 0.026, 0.3651, 0.3735], ["O", "4a", 0.1303, 0.141, 0.5121], ["O", "4a", 0.1486, 0.1741, 0.237], ["O", "4a", 0.1866, 0.4701, 0.2107], ["O", "4a", 0.2373, 0.4944, 0.004], ["O", "4a", 0.2632, 0.2288, 0.9241], ["O", "4a", 0.3665, 0.1093, 0.1187], ["O", "4a", 0.3804, 0.1277, 0.3917], ["O", "4a", 0.4214, 0.1637, 0.6629], ["O", "4a", 0.4681, 0.4586, 0.295]], "relaxed_in": "r²SCAN", "starting_structure": "a calculated one from the Materials Project"}, "values": {"sites": {"K1": {"Vzz_1e21_V_per_m2": -0.87, "asymmetry": 0.54, "isotope": "39K", "quadrupole_coupling_size_MHz": 1.27, "highest_NQR_line_MHz": 0.668}, "K2": {"Vzz_1e21_V_per_m2": 1.51, "asymmetry": 0.81, "isotope": "39K", "quadrupole_coupling_size_MHz": 2.2, "highest_NQR_line_MHz": 1.21}, "H1": {"Vzz_1e21_V_per_m2": 3.44, "asymmetry": 0.12, "isotope": "2H", "quadrupole_coupling_size_MHz": 0.238, "highest_NQR_line_MHz": 0.186}, "H2": {"Vzz_1e21_V_per_m2": 3.62, "asymmetry": 0.13, "isotope": "2H", "quadrupole_coupling_size_MHz": 0.25, "highest_NQR_line_MHz": 0.196}, "H3": {"Vzz_1e21_V_per_m2": 3.45, "asymmetry": 0.11, "isotope": "2H", "quadrupole_coupling_size_MHz": 0.238, "highest_NQR_line_MHz": 0.185}, "H4": {"Vzz_1e21_V_per_m2": 3.09, "asymmetry": 0.11, "isotope": "2H", "quadrupole_coupling_size_MHz": 0.213, "highest_NQR_line_MHz": 0.166}, "H5": {"Vzz_1e21_V_per_m2": 3.68, "asymmetry": 0.13, "isotope": "2H", "quadrupole_coupling_size_MHz": 0.255, "highest_NQR_line_MHz": 0.199}, "H6": {"Vzz_1e21_V_per_m2": 3.09, "asymmetry": 0.1, "isotope": "2H", "quadrupole_coupling_size_MHz": 0.213, "highest_NQR_line_MHz": 0.166}, "H7": {"Vzz_1e21_V_per_m2": 2.94, "asymmetry": 0.15, "isotope": "2H", "quadrupole_coupling_size_MHz": 0.203, "highest_NQR_line_MHz": 0.16}, "H8": {"Vzz_1e21_V_per_m2": 3.47, "asymmetry": 0.12, "isotope": "2H", "quadrupole_coupling_size_MHz": 0.24, "highest_NQR_line_MHz": 0.187}, "H9": {"Vzz_1e21_V_per_m2": 3.49, "asymmetry": 0.11, "isotope": "2H", "quadrupole_coupling_size_MHz": 0.241, "highest_NQR_line_MHz": 0.188}, "H10": {"Vzz_1e21_V_per_m2": 3.21, "asymmetry": 0.09, "isotope": "2H", "quadrupole_coupling_size_MHz": 0.222, "highest_NQR_line_MHz": 0.171}, "H11": {"Vzz_1e21_V_per_m2": 3.36, "asymmetry": 0.14, "isotope": "2H", "quadrupole_coupling_size_MHz": 0.233, "highest_NQR_line_MHz": 0.182}, "H12": {"Vzz_1e21_V_per_m2": 2.69, "asymmetry": 0.13, "isotope": "2H", "quadrupole_coupling_size_MHz": 0.186, "highest_NQR_line_MHz": 0.145}, "H13": {"Vzz_1e21_V_per_m2": 3.48, "asymmetry": 0.12, "isotope": "2H", "quadrupole_coupling_size_MHz": 0.24, "highest_NQR_line_MHz": 0.187}, "As": {"Vzz_1e21_V_per_m2": 9.39, "asymmetry": 0.28, "Vzz_axis": "towards a neighbouring O", "isotope": "75As", "quadrupole_coupling_size_MHz": 70.6, "highest_NQR_line_MHz": 35.8}, "O1": {"Vzz_1e21_V_per_m2": 12.3, "asymmetry": 0.03, "isotope": "17O", "quadrupole_coupling_size_MHz": 7.61, "highest_NQR_line_MHz": 2.28}, "O2": {"Vzz_1e21_V_per_m2": -14.2, "asymmetry": 0.8, "isotope": "17O", "quadrupole_coupling_size_MHz": 8.78, "highest_NQR_line_MHz": 2.4}, "O3": {"Vzz_1e21_V_per_m2": 12.6, "asymmetry": 0.08, "isotope": "17O", "quadrupole_coupling_size_MHz": 7.82, "highest_NQR_line_MHz": 2.34}, "O4": {"Vzz_1e21_V_per_m2": 13.2, "asymmetry": 0.14, "isotope": "17O", "quadrupole_coupling_size_MHz": 8.16, "highest_NQR_line_MHz": 2.44}, "O5": {"Vzz_1e21_V_per_m2": -12.3, "asymmetry": 0.9, "isotope": "17O", "quadrupole_coupling_size_MHz": 7.64, "highest_NQR_line_MHz": 2.05}, "O6": {"Vzz_1e21_V_per_m2": -11.5, "asymmetry": 0.98, "isotope": "17O", "quadrupole_coupling_size_MHz": 7.1, "highest_NQR_line_MHz": 1.89}, "O7": {"Vzz_1e21_V_per_m2": -12.4, "asymmetry": 0.81, "isotope": "17O", "quadrupole_coupling_size_MHz": 7.66, "highest_NQR_line_MHz": 2.09}, "O8": {"Vzz_1e21_V_per_m2": -13.0, "asymmetry": 0.89, "isotope": "17O", "quadrupole_coupling_size_MHz": 8.04, "highest_NQR_line_MHz": 2.16}, "O9": {"Vzz_1e21_V_per_m2": -11.8, "asymmetry": 0.93, "isotope": "17O", "quadrupole_coupling_size_MHz": 7.31, "highest_NQR_line_MHz": 1.95}, "O10": {"Vzz_1e21_V_per_m2": -13.0, "asymmetry": 0.88, "isotope": "17O", "quadrupole_coupling_size_MHz": 8.07, "highest_NQR_line_MHz": 2.18}}}, "ground_state": {"method": "r²SCAN", "program": "dft", "energy_above_hull_meV_per_atom": 0, "magnetic_order": "none"}, "notes_on_the_results": {"notes": ["By Löwdin's projections, As's p orbital along the axis of Vzz holds 0.67 electrons, and the two across it 0.67 each on average. These counts move charge from anions to cations, so they compare only between sites with like neighbours, and to about 0.03 electron. In our tests an imbalance of under 0.2 electron followed the gradient poorly.", "Where the asymmetry is near 1, Vzz's sign and axis say little."]}, "run_times": {"this_property": ["r²SCAN single point with electric field gradients (52 atoms, 72 k-points): 13 s on 16 vCPUs (AMD EPYC).", "r²SCAN single point (52 atoms, 72 k-points): 27 s on 16 vCPUs (AMD EPYC).", "Together these used 11 vCPU-minutes."]}}